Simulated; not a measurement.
{"formula": "FeGa3", "space_group": "P4_2/mnm", "property": "relaxed structure and ground state", "method": {"name": "PBE+D3", "program": "dft", "in_general": "The crystal is relaxed with density functional theory in a plane-wave PAW code, using PBE+D3, with spin. That is PBE, a GGA functional, with the D3(BJ) correction for dispersion forces. DFT starts from a learned potential's guess (PET-MAD or PET-OMat) where that lies near the starting structure, and from the starting structure too where the guess goes far. A few collinear magnetic orders are tried wherever a moment survives, and the relaxation keeps the starting symmetry unless such an order lowers it. All this is at 0 K, for perfectly ordered crystals, without zero-point energy, spin–orbit coupling or a Hubbard U."}, "values": {"volume_Å3_per_atom": 15.6, "density_g_per_cm3": 7.05, "formation_energy_eV_per_atom": -0.257, "band_gap_eV": 0.39, "least_direct_gap_eV": 0.64, "magnetic_order": "none"}, "structure": {"cell": {"a": 6.208, "c": 6.478}, "sites": [["Fe", "4f", 0.1558, 0.1558, 0], ["Ga", "4c", 0, 0.5, 0], ["Ga", "8j", 0.3443, 0.3443, 0.2621]], "relaxed_in": "PBE+D3", "starting_structure": "a measured one from the Crystallography Open Database", "before_relaxation": {"space_group": "P4_2/mnm", "cell": {"a": 6.263, "c": 6.555}, "sites": [["Fe", "4f", 0.1563, 0.1563, 0], ["Ga", "4c", 0, 0.5, 0], ["Ga", "8j", 0.3444, 0.3444, 0.262]]}}, "measured": ["Measured at an unlisted temperature: a = 6.263 Å and c = 6.555 Å (Häussermann et al., Journal of Solid State Chemistry 165, 94, 2002; COD 1534868). The relaxed volume is 2.9% smaller. In the measured cell, the relaxed fractional coordinates put every atom within 0.01 Å of its measured place."], "notes_on_the_results": {"notes": ["Relaxed FeGa₃: space group P4_2/mnm, 16 atoms in the primitive cell, 15.60 Å³ per atom, 7.05 g/cm³", "Neighbours: Fe has 8 Ga (2 at 2.35, 2 at 2.37 and 4 at 2.47 Å) and 1 Fe at 2.74 Å. Ga1 has 2 Fe at 2.35 Å (180° apart) and 8 Ga (4 at 2.81 and 4 at 2.90 Å). Ga2 has 3 Fe (1 at 2.37 and 2 at 2.47 Å) and 5 Ga (1 at 2.73, 2 at 2.81 and 2 at 2.90 Å).", "Formation energy: −0.257 eV per atom, from ferromagnetic bcc Fe (space group Im-3m) and α-Ga (space group Cmce).", "Magnetism: no moments. No lower state came from starting with parallel or opposed spins.", "Band gap (PBE+D3): 0.39 eV, indirect, from a point near k = (0.4, 0.4, 0.5) to a point near k = (0, 0, 0.39). The least direct gap is 0.64 eV, at a point near k = (0, 0, 0.38). Here k is in the reciprocal axes of the conventional cell."]}, "run_times": {"this_calculation": ["PBE+D3 single point, 8 runs (16 atoms): from 7 s (48 k-points, light settings) to 3.8 min (108 k-points, spin-polarised, light settings) on 4 vCPUs, summing to 9.0 min.", "PBE+D3 single point, 2 runs (32 atoms, 4×4×4 k-mesh, spin-polarised, light settings): 64 to 67 s each on 16 vCPUs (AMD EPYC).", "PBE+D3 relaxation (16 atoms, 5×5×5 k-mesh, 5 steps): 55 s on 4 vCPUs (AMD EPYC).", "PBE+D3 single point with band energies, 3 runs (16 atoms, 5×5×5 k-mesh): from 15 s (bands at 17 k-points) to 24 s (bands at 59 k-points) on 4 vCPUs (AMD EPYC), summing to 54 s.", "s-dftd3, D3 dispersion energies at several volumes (16 atoms): 1 s on 4 vCPUs (AMD EPYC).", "Together these used 78 vCPU-minutes."]}}